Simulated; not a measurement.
{"formula": "SrCuGa", "space_group": "P-62m", "property": "electric field gradients and quadrupole couplings", "method": {"name": "r²SCAN", "program": "dft", "known_error": "In our tests on 74 crystals, 83 quadrupole couplings of various elements lay typically 10% from the measured ones, and within 25% four times in five, though small ones can be far off."}, "notes": ["The gradients are for atoms at rest. Vzz is the tensor's principal value of largest size. A coupling is the size of eQVzz/h, for the isotope's tabulated quadrupole moment Q (Stone, IAEA, INDC(NDS)-0833, 2021). A site's number counts its element's sites in the structure's order."], "caution": "Some of these results are doubtful; see the notes after them.", "values": {"sites": {"Sr": {"Vzz_1e21_V_per_m2": 4.37, "asymmetry": 0.15, "isotope": "87Sr", "quadrupole_coupling_size_MHz": 32.2, "highest_NQR_line_MHz": 5.36}, "Cu1": {"Vzz_1e21_V_per_m2": -2.85, "asymmetry": 0.0, "Vzz_axis": "along c", "isotope": "63Cu", "quadrupole_coupling_size_MHz": 15.1, "highest_NQR_line_MHz": 7.57}, "Cu2": {"Vzz_1e21_V_per_m2": 6.54, "asymmetry": 0.0, "Vzz_axis": "along c", "isotope": "63Cu", "quadrupole_coupling_size_MHz": 34.8, "highest_NQR_line_MHz": 17.4}, "Ga": {"Vzz_1e21_V_per_m2": -2.48, "asymmetry": 0.24, "isotope": "69Ga", "quadrupole_coupling_size_MHz": 10.2, "highest_NQR_line_MHz": 5.17}}}, "structure": {"cell": {"a": 7.351, "c": 4.219}, "sites": [["Sr", "3f", 0.4182, 0, 0], ["Cu", "1a", 0, 0, 0], ["Cu", "2d", "1/3", "2/3", 0.5], ["Ga", "3g", 0.7815, 0, 0.5]], "relaxed_in": "r²SCAN", "starting_structure": "a guess, made by putting other elements into a known structure and scaling its cell"}, "ground_state": {"method": "r²SCAN", "program": "dft", "energy_above_hull_meV_per_atom": 147, "magnetic_order": "none"}, "notes_on_the_results": {"notes": ["By Löwdin's projections, Cu1's d orbitals hold 9.69 electrons, and dxy + dx²−y² − (dxz + dyz)/2 − dz² is +0.06, with z along the axis of Vzz; Cu2's d orbitals hold 9.77 electrons, and dxy + dx²−y² − (dxz + dyz)/2 − dz² is +0.02, with z along the axis of Vzz. These counts move charge from anions to cations, so they compare only between sites with like neighbours, and to about 0.03 electron. A positive imbalance makes Vzz more positive, but uneven p orbitals, which aren't counted, often outweigh it.", "At Sr and Ga, a coarser mesh of k-points may change the gradient by up to a quarter, or by 0.04 × 10²¹ V/m² where it is small.", "The remaining notes are on the crystal's structure and ground state.", "The crystal's relaxation moved far from the starting structure.", "Another structure of this formula, one from Alexandria in space group P2_13, lies 128 meV per atom below the crystal."]}, "run_times": {"this_property": ["r²SCAN single point with electric field gradients (9 atoms, 2,299 k-points): 24 s on 16 vCPUs (AMD EPYC).", "r²SCAN single point with electric field gradients (9 atoms, 1,215 k-points): 45 s on 4 vCPUs (Intel Xeon).", "r²SCAN single point (9 atoms, 588 k-points): 41 s on 4 vCPUs (Intel Xeon).", "Together these used 12 vCPU-minutes."]}}